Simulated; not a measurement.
{"material": "amorphous SiO₂/largely crystalline HfO₂ with an oxide layer of 50% Dy and 50% Ra, at 3.6×10¹⁴ cations/cm²", "family": "thinner and thicker dipole layers between amorphous silica and largely crystalline hafnia", "design": {"dopant": "Ra", "codopant": "Dy", "share": 50, "cations": 4}, "added_cations_1e14_per_cm2": {"Dy": 1.81, "Ra": 1.81}, "method": "Learned potentials made this structure. NEP89 quenched the two films, and PET-MAD relaxed them, and then, with every mass set to 25 u, melted the middle of the stack at 5000 K, held it at 3200 K for 4.5 ps, cooled it to 1400 K in 9 ps and then to 100 K, and relaxed it. r²SCAN in our DFT code at 500 eV (PAW, Γ point, dipole correction) then relaxed it for up to 12 steps, towards 0.12 eV/Å. Atoms tagged 0 stayed where the potentials put them, and those tagged 2 moved as one body. The undoped stacks' and crystalline oxides' values were calculated beforehand in our DFT code, with the same PAW files. A threshold shift is the vacuum step of a blank, which is the same stack with a layer of HfO₂, less this stack's. The learned potential is poor for open 4f shells, so it melted Y in place of Dy, and only the DFT relaxation tells the two apart. There Dy is trivalent, with its 4f electrons held in the core, so their levels are left out of the gap. The blank's layer has as many cations as this one. What HSE06 adds to the blank is taken from a blank with eight. No cell was tested for whether bonds still join the silica to the hafnia.", "check_against_measurements": "At this dose the method failed its check. With La, Al and Y, mean shifts from the blank were 0.165 V off, where predicting no shift gives 0.166, though the three came out in the measured order. From the stack with no layer, which wasn't the check's zero, they were 0.05 V off. The measured values were interpolated or scaled from other doses, and the other elements and quantities are unchecked at this one. Measured with Dy alone, in other stacks: about −0.25 V from a 1 nm cap, of which an unknown share reached the interface (Van Elshocht et al., Journal of Vacuum Science and Technology B 27, 209, 2009). No measured shift was compared for Ra.", "limits": "There is no silicon channel, gate metal or fixed charge, and the layer was put at the interface by hand. The potentials have no explicit long-range electrostatics. PET-MAD's energies favour large dipoles more than r²SCAN's do, so it probably exaggerates differences between layers. The slab's free faces can set its gap. The melt's height is fixed by an assumed volume for each oxide, which the added thickness mostly repeats.", "note": "This is one small glass. Its step scatters from glass to glass by 0.6 to 1.2 V, depending on the layer, so only the mean of many is a prediction. A state's shares are as our DFT code divides it among the atoms, and another division would give other shares.", "caution": "Some of these results are doubtful; see the notes after them.", "zero_of_the_shifts": "The blank only adds HfO₂ to HfO₂, which should shift nothing, yet its vacuum step lies 0.21 ± 0.05 V from that of the stack with no layer, for an unknown cause. So the zero of these shifts is unsure by about that much, and those from the blank were mostly more negative than the measured ones.", "threshold_shift_of_all_cells_V": {"mean": -0.518, "standard_error": 0.079, "cells": 128, "mean_from_the_stack_with_no_layer": -0.305}, "r2SCAN": {"vacuum_step_hafnia_less_silica_eV": -1.111, "slab_gap_eV": 3.693, "highest_filled_state_shares": {"O": 0.93, "Si": 0.0, "Hf": 0.05, "Dy": 0.0, "Ra": 0.01}, "lowest_empty_state_shares": {"O": 0.41, "Si": 0.0, "Hf": 0.48, "Dy": 0.0, "Ra": 0.1}, "threshold_shift_V": -0.077, "largest_force_left_eV_per_angstrom": 3.898, "dopants": {"Dy": {"effective_coordination_number": 5.11, "oxygen_bond_angstrom": 2.257, "share_of_its_oxygens_on_Si": 0.55, "share_of_its_oxygens_on_Hf": 0.73}, "Ra": {"effective_coordination_number": 7.1, "oxygen_bond_angstrom": 2.854, "share_of_its_oxygens_on_Si": 0.5, "share_of_its_oxygens_on_Hf": 0.86}}, "Si_O_Si_bridges": 40, "oxygens_on_one_Si": 16, "O_O_bonds": 0}, "structure_from_the_learned_potentials": {"cell_angstrom": [10.5, 10.5, 28.0], "elements": "O O O O O O Si O O O O O Si Si O O Si O O Si O O Si Si O O O Si O Si Si O O O O O Si O O O Si O O Si Si Si O Si Si Si Si Si O O Si Si O O O O O Si O O Si O O O O O O O Hf O Hf Hf O Hf Hf Hf O Hf O O O O O O O Hf Hf O Hf Hf O O O O Hf O O O Hf O O O O Hf O O O O O Hf O O O Hf Hf Hf O Hf O O O Hf Hf O O O O O O O O O O Hf Hf O O O Hf O O Dy Ra O O O Ra O Dy", "tags": "110111010000111101000011111101010110011010100010111110011111100110000001211121212222122121212111212211212112111221112111122221221122122221211122111111111", "positions_angstrom": [[8.408, 8.583, 12.46], [10.197, 0.99, 16.864], [5.738, 10.232, 6.201], [5.541, 7.357, 11.113], [1.261, 6.988, 14.252], [6.589, 1.001, 10.789], [6.43, 6.566, 7.429], [3.706, 8.195, 14.163], [1.25, 0.537, 7.314], [0.655, 1.933, 5.194], [3.642, 8.702, 6.639], [6.142, 5.999, 8.951], [7.674, 2.594, 14.877], [4.959, 6.545, 9.874], [10.029, 1.4, 9.022], [0.594, 5.738, 16.452], [0.728, 7.141, 7.83], [2.188, 1.649, 9.442], [9.621, 7.134, 5.284], [8.644, 1.46, 8.168], [10.139, 5.967, 7.588], [3.02, 0.403, 5.521], [4.41, 4.144, 11.495], [8.922, 1.786, 12.34], [8.236, 2.848, 11.368], [9.187, 5.325, 13.206], [9.469, 0.41, 11.751], [7.043, 8.786, 13.322], [0.461, 9.756, 5.088], [5.411, 0.406, 11.694], [0.999, 1.764, 8.351], [4.033, 5.364, 10.497], [2.16, 6.698, 7.178], [1.0, 7.289, 9.435], [5.752, 3.49, 10.828], [4.944, 6.432, 6.715], [1.363, 0.512, 5.698], [7.573, 2.493, 8.908], [8.063, 1.512, 13.683], [7.773, 0.113, 7.942], [3.166, 0.307, 9.444], [8.379, 9.39, 5.772], [4.525, 4.978, 12.959], [7.14, 9.61, 6.829], [4.124, 10.233, 6.579], [3.674, 7.267, 7.35], [2.897, 5.167, 15.56], [10.28, 2.947, 6.179], [1.66, 8.277, 10.54], [9.785, 9.439, 12.411], [4.077, 0.972, 14.224], [6.978, 2.528, 10.402], [3.176, 3.158, 11.606], [0.056, 8.493, 7.235], [9.87, 8.713, 5.782], [1.426, 5.621, 15.05], [3.494, 2.475, 14.568], [2.757, 7.716, 11.599], [5.078, 3.063, 16.779], [5.952, 9.586, 12.424], [10.225, 2.688, 12.826], [9.252, 5.818, 6.231], [8.962, 2.128, 6.717], [4.121, 0.271, 10.743], [9.882, 4.069, 13.745], [9.746, 4.379, 5.588], [3.961, 7.389, 8.945], [6.796, 8.162, 7.492], [7.65, 5.815, 6.637], [4.055, 0.388, 8.072], [0.745, 3.134, 7.494], [2.198, 9.537, 9.647], [5.187, 6.687, 21.381], [7.492, 9.396, 14.773], [3.391, 2.785, 18.734], [4.377, 7.048, 12.667], [5.186, 2.803, 22.855], [8.642, 10.301, 16.252], [3.436, 4.099, 22.485], [1.801, 8.956, 14.29], [1.687, 2.804, 22.857], [6.938, 9.35, 22.482], [10.437, 0.321, 21.096], [6.936, 2.85, 20.9], [4.065, 4.77, 18.478], [5.189, 8.056, 22.852], [5.186, 10.496, 22.907], [5.13, 1.65, 19.172], [3.435, 2.849, 20.9], [10.193, 8.336, 18.805], [3.437, 9.35, 22.482], [7.097, 10.207, 17.517], [6.934, 4.1, 22.484], [5.829, 5.684, 17.82], [6.523, 3.574, 14.407], [5.428, 5.84, 15.861], [3.437, 0.322, 21.093], [7.411, 1.683, 16.175], [8.685, 6.686, 21.382], [10.44, 8.1, 20.896], [1.772, 1.528, 19.282], [8.846, 9.642, 19.272], [10.437, 9.347, 22.484], [1.738, 3.767, 18.003], [3.438, 5.572, 21.095], [3.53, 7.285, 17.204], [5.27, 7.146, 19.309], [1.686, 6.686, 21.38], [9.576, 8.648, 16.863], [2.697, 0.303, 13.584], [7.493, 4.806, 17.659], [8.687, 8.055, 22.853], [8.686, 10.496, 22.912], [4.741, 4.116, 15.142], [0.979, 4.278, 14.152], [1.66, 6.794, 19.171], [10.438, 2.847, 20.902], [5.461, 1.06, 17.274], [1.538, 0.46, 17.512], [2.35, 5.607, 17.685], [8.648, 7.049, 19.186], [5.188, 1.436, 21.382], [3.438, 8.099, 20.898], [1.686, 5.245, 22.908], [5.186, 5.246, 22.909], [7.113, 8.591, 18.874], [1.687, 1.436, 21.384], [8.688, 2.805, 22.857], [3.301, 1.346, 17.239], [4.749, 9.586, 18.008], [8.683, 5.246, 22.911], [6.935, 5.572, 21.095], [1.976, 9.598, 16.051], [6.94, 8.1, 20.897], [1.686, 8.054, 22.851], [6.939, 0.324, 21.094], [1.688, 10.495, 22.91], [3.44, 8.381, 18.842], [10.436, 4.1, 22.486], [5.027, 1.346, 12.948], [4.871, 0.178, 15.373], [1.588, 9.343, 18.708], [8.689, 1.437, 21.385], [10.434, 5.572, 21.097], [9.097, 3.441, 15.069], [1.947, 2.384, 13.018], [9.617, 3.541, 18.282], [6.682, 7.549, 17.229], [10.385, 9.664, 13.901], [0.438, 8.78, 11.512], [8.409, 6.458, 15.477], [6.198, 7.468, 13.76], [5.053, 8.362, 15.898]]}, "structure_after_r2SCAN": {"cell_angstrom": [10.5, 10.5, 28.0], "elements": "O O O O O O Si O O O O O Si Si O O Si O O Si O O Si Si O O O Si O Si Si O O O O O Si O O O Si O O Si Si Si O Si Si Si Si Si O O Si Si O O O O O Si O O Si O O O O O O O Hf O Hf Hf O Hf Hf Hf O Hf O O O O O O O Hf Hf O Hf Hf O O O O Hf O O O Hf O O O O Hf O O O O O Hf O O O Hf Hf Hf O Hf O O O Hf Hf O O O O O O O O O O Hf Hf O O O Hf O O Dy Ra O O O Ra O Dy", "tags": "110111010000111101000011111101010110011010100010111110011111100110000001211121212222122121212111212211212112111221112111122221221122122221211122111111111", "positions_angstrom": [[8.435, 8.724, 12.688], [10.062, 0.87, 17.028], [5.738, 10.232, 6.201], [5.516, 7.471, 11.093], [1.368, 6.993, 14.29], [6.611, 1.03, 10.847], [6.43, 6.566, 7.429], [3.773, 8.302, 14.215], [1.25, 0.537, 7.314], [0.655, 1.933, 5.194], [3.642, 8.702, 6.639], [6.142, 5.999, 8.951], [7.728, 2.505, 14.947], [4.975, 6.585, 9.887], [10.031, 1.401, 9.013], [0.452, 5.644, 16.363], [0.728, 7.141, 7.83], [2.195, 1.649, 9.44], [9.621, 7.134, 5.284], [8.644, 1.46, 8.168], [10.139, 5.967, 7.588], [3.02, 0.403, 5.521], [4.422, 4.198, 11.524], [8.882, 1.819, 12.329], [8.236, 2.903, 11.347], [9.156, 5.333, 13.304], [9.438, 0.469, 11.686], [7.066, 8.894, 13.548], [0.461, 9.756, 5.088], [5.437, 0.442, 11.765], [0.999, 1.764, 8.351], [4.059, 5.41, 10.518], [2.16, 6.698, 7.178], [1.055, 7.276, 9.418], [5.739, 3.507, 10.83], [4.944, 6.432, 6.715], [1.363, 0.512, 5.698], [7.562, 2.482, 8.906], [8.009, 1.524, 13.651], [7.773, 0.113, 7.942], [3.194, 0.315, 9.472], [8.379, 9.39, 5.772], [4.597, 5.046, 12.977], [7.14, 9.61, 6.829], [4.124, 10.233, 6.579], [3.674, 7.267, 7.35], [2.805, 5.089, 15.694], [10.28, 2.947, 6.179], [1.64, 8.289, 10.557], [9.811, 9.517, 12.358], [4.042, 1.07, 14.234], [6.973, 2.554, 10.408], [3.17, 3.236, 11.651], [0.056, 8.493, 7.235], [9.87, 8.713, 5.782], [1.41, 5.584, 15.029], [3.432, 2.569, 14.526], [2.704, 7.796, 11.691], [5.111, 3.098, 16.755], [5.98, 9.664, 12.582], [10.178, 2.711, 12.838], [9.252, 5.818, 6.231], [8.962, 2.128, 6.717], [4.162, 0.302, 10.772], [9.874, 4.067, 13.79], [9.746, 4.379, 5.588], [3.961, 7.389, 8.945], [6.796, 8.162, 7.492], [7.65, 5.815, 6.637], [4.055, 0.388, 8.072], [0.745, 3.134, 7.494], [2.229, 9.55, 9.682], [4.789, 6.815, 21.531], [7.432, 9.404, 15.07], [2.916, 2.907, 18.971], [4.46, 7.145, 12.724], [4.788, 2.931, 23.004], [8.394, 10.198, 16.854], [3.038, 4.227, 22.634], [1.84, 8.966, 14.328], [1.289, 2.932, 23.006], [6.54, 9.478, 22.632], [10.039, 0.448, 21.246], [6.538, 2.977, 21.05], [3.76, 4.752, 18.464], [4.791, 8.183, 23.002], [4.788, 10.623, 23.056], [4.695, 1.788, 19.343], [3.037, 2.976, 21.049], [9.993, 8.24, 18.796], [3.039, 9.477, 22.632], [6.446, 10.228, 17.688], [6.536, 4.227, 22.634], [5.519, 5.742, 17.91], [6.576, 3.543, 14.556], [5.312, 5.878, 15.928], [3.039, 0.449, 21.242], [7.548, 1.619, 16.278], [8.287, 6.813, 21.532], [10.042, 8.228, 21.045], [1.41, 1.553, 19.388], [8.594, 9.8, 18.723], [10.039, 9.475, 22.633], [1.288, 4.063, 18.581], [3.04, 5.7, 21.245], [3.314, 7.278, 17.33], [4.92, 7.247, 19.445], [1.288, 6.813, 21.53], [9.576, 8.43, 16.877], [2.719, 0.337, 13.589], [7.203, 4.918, 17.937], [8.289, 8.182, 23.003], [8.288, 10.624, 23.061], [4.745, 4.143, 15.154], [0.996, 4.281, 14.084], [1.281, 6.912, 19.209], [10.04, 2.975, 21.052], [5.022, 1.212, 17.435], [1.397, 0.438, 17.583], [2.037, 5.634, 17.712], [8.287, 7.241, 19.402], [4.79, 1.564, 21.531], [3.04, 8.226, 21.047], [1.288, 5.373, 23.057], [4.788, 5.373, 23.058], [6.781, 8.616, 19.029], [1.289, 1.563, 21.534], [8.29, 2.932, 23.007], [2.937, 1.719, 17.292], [4.022, 9.786, 18.054], [8.285, 5.373, 23.06], [6.537, 5.699, 21.244], [1.979, 9.632, 16.111], [6.542, 8.228, 21.046], [1.288, 8.182, 23.001], [6.541, 0.451, 21.244], [1.29, 10.623, 23.059], [3.048, 8.374, 18.956], [10.038, 4.227, 22.636], [5.036, 1.421, 12.991], [4.711, 0.328, 15.485], [1.244, 9.403, 18.851], [8.291, 1.565, 21.535], [10.036, 5.7, 21.246], [9.142, 3.39, 15.125], [1.886, 2.353, 12.964], [9.285, 3.381, 18.229], [6.398, 7.633, 17.398], [10.621, 9.808, 13.718], [0.28, 8.767, 11.323], [8.148, 6.373, 15.498], [6.248, 7.498, 13.77], [4.799, 8.577, 16.129]]}, "notes_on_the_results": {"known_limit": "Where our DFT code holds a lanthanide's 4f shell in the core, it uses pslibrary's PAW files with an added f projector. That projector was set by agreement with VASP, so a repeat in VASP isn't wholly independent. "}, "run_times": ["melt and quench of 2 cells with the learned potential PET-MAD, 64 runs (153 atoms): 2,595 to 5,361 s each on 4 vCPUs (AMD EPYC, Intel Xeon).", "r²SCAN relaxation in our DFT code, 128 runs (153 atoms): 208 to 2,687 s each on 16 vCPUs (AMD EPYC, Intel Xeon).", "HSE06 single point in our DFT code, 4 runs (153 atoms): 413 to 945 s each on 16 vCPUs (AMD EPYC, Intel Xeon)."]}